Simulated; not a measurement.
{"formula": "Fr2PdS2", "space_group": "Immm", "property": "band gap", "method": {"name": "HSE06, without phonons or spin–orbit coupling, but for the values that name the coupling", "program": "dft", "known_error": "In our tests on nine compounds of Pd, Pt or Ir without moments, none an oxide, fluoride or chloride, HSE06 missed the measured gap by 0.3 eV on average, either way."}, "notes": ["HSE06's band edges were sought on its k-mesh, at points where the ground state's bands lie at or near their edges, and where its own levels pointed to a narrower gap. So a place that symmetry doesn't fix is usually taken from those bands, and is only rough.", "The change that spin–orbit coupling makes to the gap is from HSE06 made self-consistent with it.", "Coordinates of k are in the reciprocal axes of the conventional cell.", "The remaining notes are on the crystal's structure and ground state.", "Nearly all the compounds of Fr from which the hull is built are copies of like elements' compounds, so a missing competing phase is likelier than usual."], "structure": {"cell": {"a": 3.743, "b": 7.519, "c": 10.61}, "sites": [["Fr", "4i", 0, 0, 0.3093], ["Pd", "2b", 0, 0.5, 0.5], ["S", "4g", 0, 0.2009, 0]], "relaxed_in": "r²SCAN+rVV10", "starting_structure": "a guess, made by putting other elements into another crystal's structure, with its cell estimated from like compounds, by learned potentials and a fit to DFT's volumes"}, "values": {"band_gap_eV": 2.09, "gap_type": "indirect", "valence_top_at": "Γ", "conduction_bottom_at": "near k = (0.3, 0.53, 0)", "least_direct_gap_eV": 2.62, "least_direct_gap_at": "near k = (0.5, 0.4, 0.5)", "band_gap_with_spin_orbit_eV": 2.06, "least_direct_gap_with_spin_orbit_eV": 2.61}, "ground_state": {"method": "r²SCAN+rVV10", "program": "dft", "energy_above_hull_meV_per_atom": 0, "band_gap_eV": 1.19, "band_gap_with_spin_orbit_eV": 1.18, "magnetic_order": "none"}, "run_times": {"this_property": ["HSE06 single point with band energies, 2 runs (5 atoms): 15 s (45 k-points, bands at 2 k-points) and 46 s (135 k-points, bands at 9 k-points) on 16 vCPUs (Intel Xeon).", "HSE06+SOC single point with band energies (5 atoms, 45 k-points, bands at 2 k-points): 2.6 min on 32 vCPUs (AMD EPYC).", "Together these used 1.7 vCPU-hours."]}}